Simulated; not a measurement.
{"formula": "LiNi2TeO6", "space_group": "R3", "property": "magnetic ordering temperature, exchange couplings and magnons", "method": {"name": "r²SCAN+U (U = 2.4 eV on Ni) fit to collinear orders' energies, with a classical Monte Carlo", "program": "The DFT code and UppASD 6.0.2", "known_error": "On oxides and fluorides with a U it was mostly too low, and came within a quarter of the measured ordering temperature for 7 of 9 in our first test but only 1 of 11 in a second, where it gave 0.1 to 2 times the measured one, and it was far too high for a ferromagnetic iodide."}, "notes": ["These values belong to the calculated collinear order, which may well not be the real one, and another order would have others.", "The couplings are from the energies of collinear orders, with the relaxed crystal held. 17 runs were made, in cells of up to 20 atoms. The k-meshes have 90 to 200 points. The order's distortion, which is averaged out of the structure, is left out of these runs too. It lowers the calculated order, so the model can understate that order's stability and its ordering temperature.", "The Curie–Weiss temperature is much rougher than an ordering temperature, and can have the wrong sign where couplings compete.", "With a U the couplings and magnons may still be too strong. Classical spins order too low, which can hide that in the temperature.", "An element's sites are numbered as they come in the structure.", "The values leave out spin–orbit coupling.", "The remaining notes are on the crystal's structure and ground state.", "In our tests on oxides of divalent Mn or Ni, the gap in r²SCAN with a U was mostly too narrow, by up to 1.8 eV.", "r²SCAN+U can choose the wrong magnetic order, or give one to a crystal that really has none."], "caution": "Some of these results are doubtful; see the notes after them.", "structure": {"cell": {"a": 5.028, "c": 14.026}, "sites": [["Li", "3a", 0, 0, 0], ["Ni", "3a", 0, 0, 0.2076], ["Ni", "3a", 0, 0, 0.7211], ["Te", "3a", 0, 0, 0.5236], ["O", "9b", 0.0108, 0.3615, 0.7884], ["O", "9b", 0.0447, 0.6889, 0.2778]], "relaxed_in": "r²SCAN+U (U = 2.4 eV on Ni)", "starting_structure": "a calculated one from the Alexandria database"}, "values": {"neel_temperature_K": null}, "ground_state": {"method": "r²SCAN+U", "program": "dft", "energy_above_hull_meV_per_atom": 31, "magnetic_order": "antiferromagnetic"}, "notes_on_the_results": {"notes": ["The fit is too poor for any of the figures below to be given as a value. Such a misfit comes from couplings of more than two spins, from orbitals that are filled differently in different orders, or from longer couplings than could be fitted.", "They are fitted to E = −Σ J e·e over pairs of unit vectors, so a positive J favours parallel spins. There are 7 couplings, out to 6.2 Å, which take in those of longer bonds. Of the couplings, 3 are too small to tell from none, and taken as none. The fit misses the energies by 5.0 meV per spin, where those energies span 67 meV per spin. The spins are Ni1 1.0 and Ni2 1.9 μB, by the orders' net moments.", "The chief couplings in meV, each with the first atom's number of such neighbours and how their spins lie: Ni1–Ni2 +4.1 (3 at 3.61 Å, 67% opposed), +15.9 (3 at 3.85 Å, 67% opposed); Ni2–Ni2 −3.9 (6 at 5.03 Å, 67% opposed); Ni1–Ni1 +3.8 (6 at 5.50 Å, 67% opposed).", "All of one atom's couplings add up to: Ni1 −27.6, Ni2 −12.2 meV. In such a sum each counts as positive where it favours this order. In the model, parallel spins lie 40 meV per spin below this order, with the structure held.", "Cooled in UppASD, the model ends in another collinear order, 40 meV per spin below this order. In that state the Ni1–Ni2 pairs at 3.61 Å that are opposed in this order have a mean cosine of +1.00, and the Ni1–Ni2 pairs at 3.85 Å that are opposed in this order have a mean cosine of +1.00.", "In a classical Monte Carlo (UppASD) the cooled state orders at 166 K, against 248 K in mean field. That state isn't the collinear order that was calculated. The Curie–Weiss temperature is +138 K for these classical spins.", "With the same couplings, quantum spins that all had one S would have mean-field and Curie–Weiss temperatures (S + 1)/S times as large as these classical ones. But the model's moments differ in size, and if the real spins do too, no such factor holds.", "The remaining notes are on the crystal's structure and ground state.", "In its magnetic order, a distortion strains the crystal by up to 2.8% and shifts atoms by up to 0.07 Å, which is averaged out in the structure that is given."]}, "run_times": {"this_property": ["r²SCAN+U single point, 15 runs (20 atoms, spin-polarised): from 17 s to 69 s (both of those: 108 k-points) on 16 vCPUs, summing to 10 min.", "r²SCAN+U single point, 2 runs (10 atoms, 200 k-points, spin-polarised): 68 to 95 s each on 4 vCPUs (Intel Xeon).", "UppASD, classical Heisenberg Monte Carlo temperature scan with the model's ground state (4 spins and 24 couplings per cell, supercells of some thousands of spins): 20 s on 16 vCPUs (Intel Xeon).", "Together these used 2.9 vCPU-hours."]}}